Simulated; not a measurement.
{"formula": "PbBi2Te4", "space_group": "R-3m", "property": "band gap under pressure", "method": {"name": "r²SCAN+rVV10, from cells of slightly less and more volume with the shape and atoms relaxed, at 0 K", "program": "dft", "known_error": "In our tests of r²SCAN on nine mostly stiff crystals without moments, the gap's dE/d ln V was on average 1.0 eV from the measured one and its dE/dP 7 meV per GPa, though a soft crystal's error per GPa can be many times that."}, "notes": ["Its molecules, chains or layers are only weakly bound to one another, so the modulus, and any slope per GPa, is rough.", "The remaining notes are on the crystal's structure and ground state.", "The ground state's two gaps alone don't show whether spin–orbit coupling has inverted the bands.", "Without spin–orbit coupling, the gap in r²SCAN+rVV10 of a compound of Pb, Bi or Po can be far wider than the real one, as it is in PbTe and Bi₂Te₃.", "With spin–orbit coupling a gap in r²SCAN+rVV10 is usually too narrow, unless the bands are inverted, so it needn't be nearer the real one than the gap without."], "caution": "Some of these results are doubtful; see the notes after them.", "values": {"gap_slope_with_pressure_meV_per_GPa": null, "gap_slope_with_log_volume_eV": null, "least_direct_gap_slope_with_log_volume_eV": null, "hydrostatic_bulk_modulus_GPa": 32.0}, "measured": ["Measured: bulk modulus 41.5 GPa (powder, synchrotron X-ray diffraction in a diamond anvil cell)."], "structure": {"cell": {"a": 4.445, "c": 42.489}, "sites": [["Pb", "3a", 0, 0, 0], ["Bi", "6c", 0, 0, 0.4267], ["Te", "6c", 0, 0, 0.1329], ["Te", "6c", 0, 0, 0.2876]], "relaxed_in": "r²SCAN+rVV10", "starting_structure": "a calculated one from the Materials Project"}, "ground_state": {"method": "r²SCAN+rVV10", "program": "dft", "energy_above_hull_meV_per_atom": 0, "band_gap_eV": 0.78, "band_gap_with_spin_orbit_eV": 0.09, "magnetic_order": "none"}, "notes_on_the_results": {"notes": ["With 2% less and more volume (steps of 0.02 in ln V), and the shape and atoms relaxed, the pressure changes by +0.71 and −0.58 GPa, which is a bulk modulus of 32.0 GPa. Each 1% of volume changes a by 0.21% and c by 0.58%.", "The r²SCAN+rVV10 gap changes by −67 meV when squeezed and by +75 meV when stretched. Those make no single slope. The squeezed side alone gives a dE/d ln V of 3.36 eV and the stretched side 3.77, and neither counts as a result.", "The least direct gap changes by −67 meV when squeezed and by +75 meV when stretched. Those make no single slope. The squeezed side alone gives a dE/d ln V of 3.36 eV and the stretched side 3.77, and neither counts as a result.", "Its elastic constants didn't settle whether the structure is mechanically stable, and these results are for it with its symmetry kept.", "Spin–orbit coupling more than halves the gap in r²SCAN+rVV10, so these values, which leave it out, may be far off.", "The remaining notes are on the crystal's structure and ground state.", "Learned potentials relaxed some other structures of this formula and put them higher, and DFT didn't calculate them, so one may still be lower."]}, "run_times": {"this_property": ["r²SCAN+rVV10 relaxation in a fixed cell, 7 runs (7 atoms, 169 k-points): from 5 s (1 step) to 12 s (4 steps) on 16 vCPUs (AMD EPYC), summing to 59 s.", "r²SCAN+rVV10 single point with band energies, 3 runs (7 atoms, 49 k-points, bands at 25 k-points): 9 to 11 s each on 4 vCPUs (AMD EPYC), summing to 31 s.", "Together these used 18 vCPU-minutes."]}}